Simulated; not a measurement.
{"film": "borophosphosilicate glass with three B and two P to 14 Si", "gas": "H₂", "bond": "P–O", "reaction": "P–O + H₂ → P–H + H–O", "method": "Plane-wave PAW DFT in VASP 6.6.1, at Γ, in fixed periodic cells with one molecule and no spin. The learned potential PET-MAD, with D3(BJ), proposed paths from each bond's roomiest sides, chose the bonds that DFT repeats, and chose the optimiser's steps. r²SCAN+rVV10 converged every minimum and saddle on its own forces at 400 eV, and relaxed down both sides of each saddle. Vibrations, and the energies that an outcome or a doubt quotes, are also at those settings. The other energies are single points at those structures, at 600 eV and with harder PAW datasets for most non-metals, in r²SCAN+rVV10, r²SCAN, rev-vdW-DF2 and PBE0-D3(BJ), of which the last three may prefer other structures. The top and the products were also tried as a triplet and with opposed spins, in r²SCAN+rVV10.", "cells": "The film is modelled by 5 periodic cells, with no surface, which were chosen from 12 for a low energy and a wide gap. Each was built from chosen groups, with no dangling bond, by Wooten, Winer and Weaire's bond switching on our own rough springs, at a chosen 2.18 g/cm³, so its chemistry is assumed, and a deposited film has more defects. The learned potential PET-MAD-S 1.6 then relaxed each, with or without a brief anneal, and kept whichever of 40 or more local disturbances lowered it, and r²SCAN+rVV10 relaxed it to zero stress. This record uses 3 of them, with their atoms relaxed again in VASP.", "atoms_in_a_cell": {"Si": 28, "B": 6, "P": 4, "O": 75}, "check_against_measurements": "These reactions missed our check against the literature, which is thin, and covers only H₂O and H₂ at Si–O, Ge–O, Si–Si and Si–N. With zero-point energies, r²SCAN+rVV10's lowest energies of reaction were 0.5 to 1.6 eV under four measured enthalpies, in silica, a sodium silicate and amorphous silicon, with one sign right. That mean error of 1.1 eV, or 530% of their size, misses both our first mark of 35% and the looser 0.3 eV that replaced it. Looking afterwards, we found each measured value between our lowest and typical ones, so these quickly made cells' most strained bonds are probably weaker than those that such measurements see. Only two of three measured orders were right, as H₂ came out harder to free from silicon than from its nitride. Two barriers met their mark of 25% on average, which says little: H₂'s release from silicon was 36% too high, and SiO₂'s typical barrier for H₂O matched a value that a model only extrapolates from the growth of cracks.", "known_errors": "In 14 such reactions of small molecules, all four functionals put the top too low against CCSD(T), by 0.16 to 0.23 eV on average (12 to 18%). So their agreement doesn't bound the error, and a rate may be 10³ to 10⁴ times too high at 25 °C, though tunnelling would raise the true one. Their energies of reaction were 0.03 to 0.05 eV off (4 to 8%). At 26 bonds in films, none of them a sulphide or selenide, our second DFT code agreed in r²SCAN+rVV10 to about 0.01 eV (1 to 2%). So did a 2×2×2 mesh, but for In₂O₃ and silicon's Si–Si, where it was 0.05 to 0.08 eV higher (3 to 13%). The search can miss the molecule's lowest pose near a bond, which leaves a barrier too low. The rest is by the learned potential. In a cell twice as wide, tops moved by 0.05 eV on average (3%) and products by 0.08 eV (13%), mostly down. The choice of random bonds leaves a typical value unsure by about 0.2 eV (11% of a top, and 27% of an energy of reaction), and a lowest value depends on these cells' few most strained bonds. In eight cases of silicon's compounds with no metal, a search with twice the effort moved no lowest or median top or energy of reaction by over 0.07 eV (7% of their mean size).", "definitions": "The molecule H–Y splits across one of the film's bonds M–X, to give M–Y and X–H. Here M is P, X is O, and Y is the molecule's other H. Paths on which the molecule first adds to M's P=O, whose O then passes H to X, were searched too. Energies over the free gas include the strain of making room in a cell of fixed volume, which a surface would spare, and which can outweigh the bonds' own energies in a dense film or for a large molecule. The molecule reacts alone, inside the film. A second molecule, a surface, a charge or a radical can lower the barrier greatly. Other reactions, as where H goes to an atom that isn't bonded to M, weren't searched, and may be easier or end lower. These products too may lie lower once they have moved further apart. The top is the path's highest saddle, and the barrier counts from the lowest minimum found before it, which is usually the intact molecule near the bond or bound to M. Its way through the film to that minimum isn't included, and may be the slower step. The potential also proposed other forms of the molecule and of the products near the path's two ends, and the ways between those and the path weren't followed. The energy of reaction is that of the products' lowest form found. Where the film relaxed lower once the gas was taken away, energies count from that. Rates are for one bond, by harmonic transition-state theory, with no tunnelling or back reaction. Only the molecule, M, X and X's own H vibrate, none more softly than 60 cm⁻¹. A prefactor goes with the barrier as given, and so holds the zero-point term. The rate at 1 bar is the rate once there times the chance that a molecule is there, in equilibrium with an ideal gas, and free energies have each gas at 1 bar. The film needn't last at these temperatures.", "search": "The cells have 36 such bonds. The potential searched 24 at random, and 12 more whose tops or products were their cell's lowest in a quicker look at the rest. At the random ones it found a saddle at 24. Those counts aren't DFT's. At each bond with a barrier the potential then tried eight more poses of the intact molecule, and any in which the film had moved far or settled was passed over. DFT relaxed the lowest if it looked likely to add at least 0.08 eV and a tenth to the barrier, beyond any lasting change of the film at the path's start. The potential also tried these bonds' products with Y and P's terminal O exchanged, and DFT relaxed any clearly lower form. Where like gases had a path by way of P=O at a bond, their saddles were tried there too, and the run times include those gases' searches. A bond's products may be those of another path there, with Y on another side of P.", "summary_eV": {"the lowest top over the free gas": {"r²SCAN+rVV10": 0.98, "r²SCAN": 1.07, "rev-vdW-DF2": 1.01, "PBE0-D3(BJ)": 0.91, "note": "The path's stretches weren't all joined by saddles' own descents, so it may have a further hump."}, "the barrier at the bond with the lowest top": {"r²SCAN+rVV10": 1.05, "r²SCAN": 1.04, "rev-vdW-DF2": 1.05, "PBE0-D3(BJ)": 0.98, "note": "The path's stretches weren't all joined by saddles' own descents, so it may have a further hump."}, "the lowest energy of reaction": {"r²SCAN+rVV10": -0.23, "r²SCAN": -0.12, "rev-vdW-DF2": -0.14, "PBE0-D3(BJ)": -0.28}, "a typical top over the free gas": {"r²SCAN+rVV10": 2.03, "r²SCAN": 2.14, "rev-vdW-DF2": 1.99, "PBE0-D3(BJ)": 2.0, "note": "It's over 3 bonds. A doubt at one of them: The path's stretches weren't all joined by saddles' own descents, so it may have a further hump. A doubt at one of them: The path's stretches weren't all joined by saddles' own descents, so it may have a further hump. A doubt at one of them: The path's stretches weren't all joined by saddles' own descents, so it may have a further hump."}, "a typical barrier": {"r²SCAN+rVV10": 2.14, "r²SCAN": 2.16, "rev-vdW-DF2": 2.1, "PBE0-D3(BJ)": 2.13, "note": "It's over 3 bonds. A doubt at one of them: The path's stretches weren't all joined by saddles' own descents, so it may have a further hump. A doubt at one of them: The path's stretches weren't all joined by saddles' own descents, so it may have a further hump. A doubt at one of them: The path's stretches weren't all joined by saddles' own descents, so it may have a further hump."}, "a typical energy of reaction": {"r²SCAN+rVV10": 0.26, "r²SCAN": 0.36, "rev-vdW-DF2": 0.25, "PBE0-D3(BJ)": 0.2, "note": "It's over 3 bonds."}}, "methods_agree_on": {"the sign of the lowest energy of reaction": true, "the sign of a typical energy of reaction": true, "the order of the bonds' tops": true, "the order of their energies of reaction": true}, "bonds": [{"cell": 1, "atoms_M_and_X": [35, 89], "chosen_for": "being typical", "outcome": "The path has 3 saddles. On the way H rests on another atom than X. The barrier counts from another minimum of the molecule's, which lies 0.10 eV under the path's start. With the rest of the film held, the reacting atoms have no unstable vibration at the top, so their softest stands in for it, and any rate is rougher. The products' lowest form is 0.09 eV under the path's own end.", "over_the_free_gas_and_the_bare_film_eV": {"before the top": {"r²SCAN+rVV10": -0.09, "r²SCAN": -0.01, "rev-vdW-DF2": -0.12, "PBE0-D3(BJ)": -0.11}, "top": {"r²SCAN+rVV10": 1.83, "r²SCAN": 1.93, "rev-vdW-DF2": 1.73, "PBE0-D3(BJ)": 1.78}, "products": {"r²SCAN+rVV10": 0.05, "r²SCAN": 0.13, "rev-vdW-DF2": 0.11, "PBE0-D3(BJ)": -0.06}}, "barrier_eV": {"r²SCAN+rVV10": 1.92, "r²SCAN": 1.94, "rev-vdW-DF2": 1.85, "PBE0-D3(BJ)": 1.89}, "r²SCAN+rVV10": {"zero-point_energies_to_add_eV": {"before the top": 0.06, "top": 0.25, "products": 0.27}, "each_step's_start,_saddle_and_end_over_the_path's_start,_at_the_search's_settings,_eV": [[0.0, 1.54, 1.08], [1.08, 1.85, 1.1], [1.0, 1.58, 0.18]], "bare_film": {"M's_neighbours_Å": "O 1.46, O 1.56, O 1.57, O 1.58", "X's_neighbours_Å": "P 1.56, Si 1.63", "angles_at_X_from_M_degrees": [151], "distances_Å": {"M–X": 1.56}, "Bader_charges": {"M": 3.76, "X": -1.6}, "gap_at_Γ_eV": {"r²SCAN+rVV10": 5.78, "PBE0-D3(BJ)": 7.81}}, "before the top": {"distances_Å": {"M–X": 1.57, "M–Y": 6.12, "Y–H": 0.75, "X–H": 5.08}, "Bader_charges": {"M": 3.76, "X": -1.6, "Y": 0.04, "H": -0.04}, "Y's_neighbours_Å": "H 0.75", "gap_at_Γ_eV": {"r²SCAN+rVV10": 5.78, "PBE0-D3(BJ)": 7.82}}, "top": {"distances_Å": {"M–X": 1.6, "M–Y": 1.76, "Y–H": 1.92, "X–H": 3.26}, "Bader_charges": {"M": 3.64, "X": -1.58, "Y": -0.62, "H": 0.67}, "other_bonds_changed": {"made": {"Si–H(Y)": 1, "O–H(H)": 1}}, "gap_at_Γ_eV": {"r²SCAN+rVV10": 5.38, "PBE0-D3(BJ)": 7.22}}, "products": {"distances_Å": {"M–X": 3.61, "M–Y": 1.39, "Y–H": 2.75, "X–H": 0.97}, "Bader_charges": {"M": 3.47, "X": -1.45, "Y": -0.47, "H": 0.66}, "Y's_neighbours_Å": "P 1.39", "gap_at_Γ_eV": {"r²SCAN+rVV10": 5.72, "PBE0-D3(BJ)": 7.75}}, "atoms_about_M_at_the_top_Å": "P(M) 0.00 0.00 0.00; O -1.49 0.19 -0.42; O 0.61 1.34 0.54; O 0.76 -1.26 0.57; O(X) 0.66 -0.09 -1.46; H(Y) -0.83 -0.12 1.55; H(H) 0.47 -1.54 1.46; Si -2.42 0.26 1.06; Si 1.69 1.70 1.73; Si 0.35 -0.50 -3.02; O -2.99 -1.25 1.35; O -0.54 -1.85 -3.08; O -2.43 1.12 2.49; O -0.51 0.62 -3.79; O -0.72 -3.94 1.42; O 1.71 -0.71 -3.88; O -0.75 0.20 4.37; Si -2.24 0.73 4.04", "rates": {"25 °C": {"log10_prefactor_per_s": 8.5, "log10_rate_once_there_per_s": -23.9, "log10_rate_at_1_bar_per_s": -27.7, "its_range_over_the_methods": [-29.4, -26.0], "free_energy_of_reaction_eV": 0.61}, "400 °C": {"log10_prefactor_per_s": 9.6, "log10_rate_once_there_per_s": -4.8, "log10_rate_at_1_bar_per_s": -8.9, "its_range_over_the_methods": [-9.6, -8.1], "free_energy_of_reaction_eV": 1.07}, "900 °C": {"log10_prefactor_per_s": 9.7, "log10_rate_once_there_per_s": 1.5, "log10_rate_at_1_bar_per_s": -2.5, "its_range_over_the_methods": [-2.9, -2.1], "free_energy_of_reaction_eV": 1.69}}}, "doubts": ["Some of these results are doubtful; see the notes after them."], "notes_on_the_results": {"doubts": ["The path's stretches weren't all joined by saddles' own descents, so it may have a further hump."]}}, {"cell": 1, "atoms_M_and_X": [36, 68], "chosen_for": "low products", "outcome": "The path has 2 saddles. On the way H rests on another atom than X.", "over_the_free_gas_and_the_bare_film_eV": {"before the top": {"r²SCAN+rVV10": -0.1, "r²SCAN": -0.01, "rev-vdW-DF2": -0.09, "PBE0-D3(BJ)": -0.11}, "top": {"r²SCAN+rVV10": 2.16, "r²SCAN": 2.26, "rev-vdW-DF2": 2.1, "PBE0-D3(BJ)": 2.16}, "products": {"r²SCAN+rVV10": -0.23, "r²SCAN": -0.12, "rev-vdW-DF2": -0.14, "PBE0-D3(BJ)": -0.28}}, "barrier_eV": {"r²SCAN+rVV10": 2.26, "r²SCAN": 2.28, "rev-vdW-DF2": 2.19, "PBE0-D3(BJ)": 2.27}, "r²SCAN+rVV10": {"zero-point_energies_to_add_eV": {"before the top": 0.07, "top": 0.1, "products": 0.28}, "top's_imaginary_wavenumber_with_the_rest_of_the_film_held_per_cm": 1462, "each_step's_start,_saddle_and_end_over_the_path's_start,_at_the_search's_settings,_eV": [[0.0, 2.27, 0.96], [0.83, 1.19, -0.05]], "bare_film": {"M's_neighbours_Å": "O 1.45, O 1.57, O 1.57, O 1.58", "X's_neighbours_Å": "P 1.57, Si 1.62", "angles_at_X_from_M_degrees": [163], "distances_Å": {"M–X": 1.57}, "Bader_charges": {"M": 3.77, "X": -1.61}, "gap_at_Γ_eV": {"r²SCAN+rVV10": 5.78, "PBE0-D3(BJ)": 7.81}}, "before the top": {"distances_Å": {"M–X": 1.57, "M–Y": 3.32, "Y–H": 0.75, "X–H": 3.17}, "Bader_charges": {"M": 3.77, "X": -1.61, "Y": -0.02, "H": 0.03}, "Y's_neighbours_Å": "H 0.75", "gap_at_Γ_eV": {"r²SCAN+rVV10": 5.83, "PBE0-D3(BJ)": 7.85}}, "top": {"distances_Å": {"M–X": 1.56, "M–Y": 1.86, "Y–H": 1.11, "X–H": 2.63}, "Bader_charges": {"M": 3.67, "X": -1.61, "Y": -0.45, "H": 0.48}, "gap_at_Γ_eV": {"r²SCAN+rVV10": 4.31, "PBE0-D3(BJ)": 6.06}}, "products": {"distances_Å": {"M–X": 3.57, "M–Y": 1.39, "Y–H": 3.94, "X–H": 0.99}, "Bader_charges": {"M": 3.49, "X": -1.5, "Y": -0.48, "H": 0.69}, "Y's_neighbours_Å": "P 1.39", "gap_at_Γ_eV": {"r²SCAN+rVV10": 5.82, "PBE0-D3(BJ)": 7.84}}, "atoms_about_M_at_the_top_Å": "P(M) 0.00 0.00 0.00; O -0.27 -0.82 -1.28; O(X) 0.56 -0.72 1.27; O -0.81 1.28 0.43; O 1.34 0.73 -0.46; H(H) -1.20 -1.15 -0.63; H(Y) -1.58 -0.91 0.39; B -2.07 1.81 0.23; Si 0.84 -1.29 2.76; O -2.83 1.38 -0.82; O 0.68 -0.06 3.81; O 2.34 -1.87 2.72; O -0.12 -2.50 3.20", "rates": {"25 °C": {"log10_prefactor_per_s": 11.1, "log10_rate_once_there_per_s": -27.2, "log10_rate_at_1_bar_per_s": -30.7, "its_range_over_the_methods": [-32.5, -29.6], "free_energy_of_reaction_eV": 0.36}, "400 °C": {"log10_prefactor_per_s": 10.9, "log10_rate_once_there_per_s": -6.1, "log10_rate_at_1_bar_per_s": -10.0, "its_range_over_the_methods": [-10.8, -9.5], "free_energy_of_reaction_eV": 0.86}, "900 °C": {"log10_prefactor_per_s": 10.7, "log10_rate_once_there_per_s": 0.9, "log10_rate_at_1_bar_per_s": -2.9, "its_range_over_the_methods": [-3.4, -2.6], "free_energy_of_reaction_eV": 1.53}}}, "doubts": ["Some of these results are doubtful; see the notes after them."], "notes_on_the_results": {"doubts": ["The path's stretches weren't all joined by saddles' own descents, so it may have a further hump."]}}, {"cell": 2, "atoms_M_and_X": [37, 79], "chosen_for": "being typical", "outcome": "The path has 2 saddles. On the way H rests on another atom than X. The barrier counts from another minimum of the molecule's, which lies 0.02 eV under the path's start. The products' lowest form is 0.17 eV under the path's own end.", "over_the_free_gas_and_the_bare_film_eV": {"before the top": {"r²SCAN+rVV10": -0.13, "r²SCAN": -0.05, "rev-vdW-DF2": -0.15, "PBE0-D3(BJ)": -0.16}, "top": {"r²SCAN+rVV10": 2.15, "r²SCAN": 2.26, "rev-vdW-DF2": 2.13, "PBE0-D3(BJ)": 2.1}, "products": {"r²SCAN+rVV10": 0.24, "r²SCAN": 0.34, "rev-vdW-DF2": 0.22, "PBE0-D3(BJ)": 0.18}}, "barrier_eV": {"r²SCAN+rVV10": 2.28, "r²SCAN": 2.31, "rev-vdW-DF2": 2.28, "PBE0-D3(BJ)": 2.26}, "r²SCAN+rVV10": {"zero-point_energies_to_add_eV": {"before the top": 0.04, "top": 0.11, "products": 0.28}, "top's_imaginary_wavenumber_with_the_rest_of_the_film_held_per_cm": 1223, "each_step's_start,_saddle_and_end_over_the_path's_start,_at_the_search's_settings,_eV": [[0.0, 2.26, 1.02], [1.13, 1.86, 0.53]], "bare_film": {"M's_neighbours_Å": "O 1.46, O 1.55, O 1.57, O 1.59", "X's_neighbours_Å": "P 1.59, Si 1.65", "angles_at_X_from_M_degrees": [129], "distances_Å": {"M–X": 1.59}, "Bader_charges": {"M": 3.75, "X": -1.6}, "gap_at_Γ_eV": {"r²SCAN+rVV10": 5.71, "PBE0-D3(BJ)": 7.73}}, "before the top": {"distances_Å": {"M–X": 1.59, "M–Y": 5.04, "Y–H": 0.75, "X–H": 5.01}, "Bader_charges": {"M": 3.75, "X": -1.6, "Y": 0.03, "H": -0.02}, "Y's_neighbours_Å": "H 0.75", "gap_at_Γ_eV": {"r²SCAN+rVV10": 5.77, "PBE0-D3(BJ)": 7.79}}, "top": {"distances_Å": {"M–X": 1.58, "M–Y": 2.01, "Y–H": 1.17, "X–H": 2.69}, "Bader_charges": {"M": 3.68, "X": -1.6, "Y": -0.5, "H": 0.53}, "gap_at_Γ_eV": {"r²SCAN+rVV10": 4.36, "PBE0-D3(BJ)": 6.09}}, "products": {"distances_Å": {"M–X": 3.93, "M–Y": 1.39, "Y–H": 5.82, "X–H": 0.97}, "Bader_charges": {"M": 3.49, "X": -1.45, "Y": -0.48, "H": 0.64}, "Y's_neighbours_Å": "P 1.39", "gap_at_Γ_eV": {"r²SCAN+rVV10": 5.76, "PBE0-D3(BJ)": 7.78}}, "atoms_about_M_at_the_top_Å": "P(M) 0.00 0.00 0.00; O -0.28 -1.37 0.65; O -0.92 0.55 -1.12; O -0.42 0.99 1.13; O(X) 1.51 0.44 -0.19; H(H) 0.05 -1.82 -0.32; H(Y) 0.43 -1.41 -1.36; Si 2.78 -0.51 -0.68; Si -1.11 0.06 -2.70; Si 0.38 1.99 2.12; O 2.61 -1.93 0.04; O 1.71 1.27 2.65; O 0.34 0.03 -3.41; O -1.95 -1.29 -2.74; O 2.77 -0.47 -2.30; O 4.16 0.13 -0.14", "rates": {"25 °C": {"log10_prefactor_per_s": 9.8, "log10_rate_once_there_per_s": -28.8, "log10_rate_at_1_bar_per_s": -30.7, "its_range_over_the_methods": [-32.6, -29.9], "free_energy_of_reaction_eV": 0.81}, "400 °C": {"log10_prefactor_per_s": 9.7, "log10_rate_once_there_per_s": -7.4, "log10_rate_at_1_bar_per_s": -10.0, "its_range_over_the_methods": [-10.9, -9.7], "free_energy_of_reaction_eV": 1.27}, "900 °C": {"log10_prefactor_per_s": 9.5, "log10_rate_once_there_per_s": -0.3, "log10_rate_at_1_bar_per_s": -3.0, "its_range_over_the_methods": [-3.5, -2.8], "free_energy_of_reaction_eV": 1.89}}}, "doubts": ["Some of these results are doubtful; see the notes after them."], "notes_on_the_results": {"doubts": ["The path's stretches weren't all joined by saddles' own descents, so it may have a further hump."]}}, {"cell": 2, "atoms_M_and_X": [38, 95], "chosen_for": "being typical", "outcome": "The path has 2 saddles. On the way H rests on another atom than X. The products' lowest form is 0.08 eV under the path's own end.", "over_the_free_gas_and_the_bare_film_eV": {"before the top": {"r²SCAN+rVV10": -0.1, "r²SCAN": -0.01, "rev-vdW-DF2": -0.07, "PBE0-D3(BJ)": -0.11}, "top": {"r²SCAN+rVV10": 2.13, "r²SCAN": 2.23, "rev-vdW-DF2": 2.11, "PBE0-D3(BJ)": 2.12}, "products": {"r²SCAN+rVV10": 0.5, "r²SCAN": 0.6, "rev-vdW-DF2": 0.43, "PBE0-D3(BJ)": 0.47}}, "barrier_eV": {"r²SCAN+rVV10": 2.22, "r²SCAN": 2.24, "rev-vdW-DF2": 2.18, "PBE0-D3(BJ)": 2.23}, "r²SCAN+rVV10": {"zero-point_energies_to_add_eV": {"before the top": 0.07, "top": 0.12, "products": 0.27}, "top's_imaginary_wavenumber_with_the_rest_of_the_film_held_per_cm": 1514, "each_step's_start,_saddle_and_end_over_the_path's_start,_at_the_search's_settings,_eV": [[0.0, 2.22, 0.7], [0.72, 1.48, 0.67]], "bare_film": {"M's_neighbours_Å": "O 1.46, O 1.56, O 1.57, O 1.57", "X's_neighbours_Å": "P 1.57, Si 1.64", "angles_at_X_from_M_degrees": [128], "distances_Å": {"M–X": 1.57}, "Bader_charges": {"M": 3.76, "X": -1.6}, "gap_at_Γ_eV": {"r²SCAN+rVV10": 5.71, "PBE0-D3(BJ)": 7.73}}, "before the top": {"distances_Å": {"M–X": 1.57, "M–Y": 3.27, "Y–H": 0.75, "X–H": 4.65}, "Bader_charges": {"M": 3.76, "X": -1.6, "Y": -0.02, "H": 0.03}, "Y's_neighbours_Å": "H 0.75", "gap_at_Γ_eV": {"r²SCAN+rVV10": 5.75, "PBE0-D3(BJ)": 7.77}}, "top": {"distances_Å": {"M–X": 1.61, "M–Y": 1.79, "Y–H": 1.08, "X–H": 3.2}, "Bader_charges": {"M": 3.66, "X": -1.59, "Y": -0.43, "H": 0.46}, "gap_at_Γ_eV": {"r²SCAN+rVV10": 4.56, "PBE0-D3(BJ)": 6.34}}, "products": {"distances_Å": {"M–X": 2.95, "M–Y": 1.4, "Y–H": 4.57, "X–H": 0.97}, "Bader_charges": {"M": 3.49, "X": -1.45, "Y": -0.5, "H": 0.64}, "Y's_neighbours_Å": "P 1.40", "gap_at_Γ_eV": {"r²SCAN+rVV10": 5.64, "PBE0-D3(BJ)": 7.61}}, "atoms_about_M_at_the_top_Å": "P(M) 0.00 0.00 0.00; O -1.02 0.91 0.71; O 0.10 -1.51 0.40; O 1.33 0.59 -0.62; O(X) -0.71 -0.25 -1.42; H(H) -0.14 0.78 1.55; H(Y) 0.79 0.25 1.59; Si -1.10 0.82 -2.57; Si 2.21 1.95 -0.35; Si -0.82 -2.85 0.20; O -1.09 2.29 -1.92; O 1.35 2.83 0.71; O -0.09 0.72 -3.85; O -2.58 0.42 -3.10", "rates": {"25 °C": {"log10_prefactor_per_s": 10.8, "log10_rate_once_there_per_s": -26.8, "log10_rate_at_1_bar_per_s": -30.5, "its_range_over_the_methods": [-32.3, -30.2], "free_energy_of_reaction_eV": 1.06}, "400 °C": {"log10_prefactor_per_s": 10.6, "log10_rate_once_there_per_s": -6.0, "log10_rate_at_1_bar_per_s": -10.0, "its_range_over_the_methods": [-10.8, -9.9], "free_energy_of_reaction_eV": 1.53}, "900 °C": {"log10_prefactor_per_s": 10.4, "log10_rate_once_there_per_s": 0.9, "log10_rate_at_1_bar_per_s": -3.0, "its_range_over_the_methods": [-3.5, -3.0], "free_energy_of_reaction_eV": 2.15}}}, "doubts": ["Some of these results are doubtful; see the notes after them."], "notes_on_the_results": {"doubts": ["The path's stretches weren't all joined by saddles' own descents, so it may have a further hump."]}}, {"cell": 3, "atoms_M_and_X": [35, 88], "chosen_for": "a low top", "outcome": "The path has 3 saddles. On the way H rests on another atom than X. With the rest of the film held, the reacting atoms have no unstable vibration at the top, so their softest stands in for it, and any rate is rougher. The products' lowest form is 0.28 eV under the path's own end.", "over_the_free_gas_and_the_bare_film_eV": {"before the top": {"r²SCAN+rVV10": 0.29, "r²SCAN": 0.39, "rev-vdW-DF2": 0.37, "PBE0-D3(BJ)": 0.28}, "top": {"r²SCAN+rVV10": 1.64, "r²SCAN": 1.75, "rev-vdW-DF2": 1.64, "PBE0-D3(BJ)": 1.58}, "products": {"r²SCAN+rVV10": 0.3, "r²SCAN": 0.38, "rev-vdW-DF2": 0.28, "PBE0-D3(BJ)": 0.22}}, "barrier_eV": {"r²SCAN+rVV10": 1.35, "r²SCAN": 1.36, "rev-vdW-DF2": 1.27, "PBE0-D3(BJ)": 1.31}, "r²SCAN+rVV10": {"zero-point_energies_to_add_eV": {"before the top": 0.17, "top": 0.19, "products": 0.29}, "each_step's_start,_saddle_and_end_over_the_path's_start,_at_the_search's_settings,_eV": [[0.0, 0.4, 0.38], [0.22, 1.26, 0.31], [0.74, 1.18, 0.34]], "bare_film": {"M's_neighbours_Å": "O 1.45, O 1.56, O 1.56, O 1.58", "X's_neighbours_Å": "P 1.56, Si 1.63", "angles_at_X_from_M_degrees": [152], "distances_Å": {"M–X": 1.56}, "Bader_charges": {"M": 3.77, "X": -1.61}, "gap_at_Γ_eV": {"r²SCAN+rVV10": 5.61, "PBE0-D3(BJ)": 7.63}}, "before the top": {"distances_Å": {"M–X": 1.55, "M–Y": 2.93, "Y–H": 0.75, "X–H": 4.21}, "Bader_charges": {"M": 3.78, "X": -1.62, "Y": -0.08, "H": 0.09}, "Y's_neighbours_Å": "H 0.75", "gap_at_Γ_eV": {"r²SCAN+rVV10": 5.62, "PBE0-D3(BJ)": 7.63}}, "top": {"distances_Å": {"M–X": 1.62, "M–Y": 1.76, "Y–H": 2.03, "X–H": 3.29}, "Bader_charges": {"M": 3.61, "X": -1.61, "Y": -0.45, "H": 0.7}, "other_bonds_changed": {"made": {"O–H(H)": 1}}, "gap_at_Γ_eV": {"r²SCAN+rVV10": 5.16, "PBE0-D3(BJ)": 6.96}}, "products": {"distances_Å": {"M–X": 3.56, "M–Y": 1.39, "Y–H": 3.12, "X–H": 0.97}, "Bader_charges": {"M": 3.47, "X": -1.49, "Y": -0.48, "H": 0.68}, "Y's_neighbours_Å": "P 1.39", "gap_at_Γ_eV": {"r²SCAN+rVV10": 5.93, "PBE0-D3(BJ)": 7.95}}, "atoms_about_M_at_the_top_Å": "P(M) 0.00 0.00 0.00; O -0.72 0.78 1.13; O -0.29 0.16 -1.51; O 1.36 -0.73 0.19; O(X) -0.91 -1.32 0.22; H(Y) 0.85 1.52 -0.25; H(H) -0.51 1.78 1.24; Si -1.92 -2.54 0.52; B 0.99 2.88 -1.06; O -0.33 3.09 -1.53; O -0.49 3.22 1.46; O -1.18 -2.11 -2.64; O 1.90 2.46 -2.05; O -3.42 -2.18 0.04; O -2.02 -2.85 2.11; O -1.41 -3.85 -0.25; O 1.50 3.89 -0.20; O -1.47 1.76 3.58; P -1.63 4.15 1.43", "rates": {"25 °C": {"log10_prefactor_per_s": 12.2, "log10_rate_once_there_per_s": -10.6, "log10_rate_at_1_bar_per_s": -23.4, "its_range_over_the_methods": [-25.3, -22.5], "free_energy_of_reaction_eV": 0.88}, "400 °C": {"log10_prefactor_per_s": 12.2, "log10_rate_once_there_per_s": 2.1, "log10_rate_at_1_bar_per_s": -7.0, "its_range_over_the_methods": [-7.8, -6.6], "free_energy_of_reaction_eV": 1.37}, "900 °C": {"log10_prefactor_per_s": 12.0, "log10_rate_once_there_per_s": 6.3, "log10_rate_at_1_bar_per_s": -1.4, "its_range_over_the_methods": [-1.9, -1.2], "free_energy_of_reaction_eV": 2.02}}}, "doubts": ["Some of these results are doubtful; see the notes after them."], "notes_on_the_results": {"doubts": ["The path's stretches weren't all joined by saddles' own descents, so it may have a further hump."]}}, {"cell": 3, "atoms_M_and_X": [36, 85], "chosen_for": "a low top", "outcome": "The path has 3 saddles. On the way H rests on another atom than X. The products' lowest form is 0.41 eV under the path's own end. With the molecule's atoms taken from the products, the film relaxes 0.64 eV under this bond's reference, so their energy counts from that film. The steps' energies, and any difference from the path's start or end, don't allow for that.", "over_the_free_gas_and_the_bare_film_eV": {"before the top": {"r²SCAN+rVV10": -0.07, "r²SCAN": 0.03, "rev-vdW-DF2": -0.04, "PBE0-D3(BJ)": -0.07}, "top": {"r²SCAN+rVV10": 0.98, "r²SCAN": 1.07, "rev-vdW-DF2": 1.01, "PBE0-D3(BJ)": 0.91}, "products": {"r²SCAN+rVV10": 0.22, "r²SCAN": 0.32, "rev-vdW-DF2": 0.27, "PBE0-D3(BJ)": 0.14}}, "barrier_eV": {"r²SCAN+rVV10": 1.05, "r²SCAN": 1.04, "rev-vdW-DF2": 1.05, "PBE0-D3(BJ)": 0.98}, "r²SCAN+rVV10": {"zero-point_energies_to_add_eV": {"before the top": 0.08, "top": 0.17, "products": 0.28}, "top's_imaginary_wavenumber_with_the_rest_of_the_film_held_per_cm": 78, "each_step's_start,_saddle_and_end_over_the_path's_start,_at_the_search's_settings,_eV": [[0.0, 1.05, 0.33], [0.33, 1.04, 0.55], [0.45, 0.86, 0.09]], "bare_film": {"M's_neighbours_Å": "O 1.46, O 1.56, O 1.57, O 1.58", "X's_neighbours_Å": "P 1.58, Si 1.65", "angles_at_X_from_M_degrees": [122], "distances_Å": {"M–X": 1.58}, "Bader_charges": {"M": 3.74, "X": -1.59}, "gap_at_Γ_eV": {"r²SCAN+rVV10": 5.61, "PBE0-D3(BJ)": 7.63}}, "before the top": {"distances_Å": {"M–X": 1.58, "M–Y": 5.77, "Y–H": 0.75, "X–H": 6.13}, "Bader_charges": {"M": 3.74, "X": -1.59, "Y": 0.0, "H": 0.0}, "Y's_neighbours_Å": "H 0.75", "gap_at_Γ_eV": {"r²SCAN+rVV10": 5.68, "PBE0-D3(BJ)": 7.7}}, "top": {"distances_Å": {"M–X": 1.57, "M–Y": 2.77, "Y–H": 0.89, "X–H": 3.33}, "Bader_charges": {"M": 3.77, "X": -1.58, "Y": -0.42, "H": 0.41}, "gap_at_Γ_eV": {"r²SCAN+rVV10": 5.62, "PBE0-D3(BJ)": 7.54}}, "products": {"distances_Å": {"M–X": 3.2, "M–Y": 1.38, "Y–H": 3.7, "X–H": 1.0}, "Bader_charges": {"M": 3.51, "X": -1.52, "Y": -0.49, "H": 0.7}, "Y's_neighbours_Å": "P 1.38", "gap_at_Γ_eV": {"r²SCAN+rVV10": 5.84, "PBE0-D3(BJ)": 7.87}}, "atoms_about_M_at_the_top_Å": "P(M) 0.00 0.00 0.00; O 1.01 -1.08 -0.19; O 0.58 1.20 0.76; O -1.23 -0.51 0.81; O(X) -0.53 0.48 -1.40; H(H) 2.06 -0.51 0.45; B 2.01 1.31 1.13; H(Y) 2.61 0.01 0.91; Si -0.33 -0.51 -2.71; Si -1.32 -1.83 1.80; O -1.15 -1.85 -2.37; O 2.72 0.43 -1.81; O 1.19 -0.86 -3.06; O 2.74 2.11 0.24; O 2.21 1.48 2.49; Si 3.21 1.87 -1.27; O -0.97 0.26 -4.00; O 2.76 -0.69 3.26; B 2.65 0.66 3.47; O 4.15 -2.00 1.40", "rates": {"25 °C": {"log10_prefactor_per_s": 10.2, "log10_rate_once_there_per_s": -7.5, "log10_rate_at_1_bar_per_s": -11.9, "its_range_over_the_methods": [-13.5, -10.7], "free_energy_of_reaction_eV": 0.8}, "400 °C": {"log10_prefactor_per_s": 10.5, "log10_rate_once_there_per_s": 2.6, "log10_rate_at_1_bar_per_s": -1.8, "its_range_over_the_methods": [-2.5, -1.3], "free_energy_of_reaction_eV": 1.29}, "900 °C": {"log10_prefactor_per_s": 10.4, "log10_rate_once_there_per_s": 5.8, "log10_rate_at_1_bar_per_s": 1.6, "its_range_over_the_methods": [1.2, 1.9], "free_energy_of_reaction_eV": 1.96}}}, "doubts": ["Some of these results are doubtful; see the notes after them."], "notes_on_the_results": {"doubts": ["The path's stretches weren't all joined by saddles' own descents, so it may have a further hump."]}}], "run_times": ["r²SCAN+rVV10 relaxation of the film alone, in VASP, 3 runs (113 atoms): 338 to 734 s each on 16 vCPUs (AMD EPYC, Intel Xeon).", "a search for the reaction's paths with the learned potential PET-MAD and D3(BJ), 12 runs (115 to 116 atoms): 8,203 to 12,263 s each on 8 vCPUs (AMD EPYC).", "a search from other gases' saddles with the learned potential PET-MAD and D3(BJ), 3 runs (115 atoms): 1,968 to 3,325 s each on 8 vCPUs (AMD EPYC, Intel Xeon).", "a search for the ways between a path's saddles with the learned potential PET-MAD and D3(BJ), 2 runs (115 atoms): 703 to 962 s each on 8 vCPUs (AMD EPYC).", "r²SCAN+rVV10 search for the saddle and its two sides, in VASP, with the learned potential PET-MAD choosing the steps, 6 runs (115 atoms): 3,271 to 6,234 s each on 16 vCPUs (AMD EPYC, Intel Xeon).", "r²SCAN+rVV10 relaxation of the products, in VASP, with the learned potential PET-MAD choosing the steps, 8 runs (115 atoms): 182 to 391 s each on 16 vCPUs (AMD EPYC, Intel Xeon).", "a search for the products' other forms with the learned potential PET-MAD and D3(BJ), 6 runs (115 atoms): 254 to 369 s each on 4 vCPUs (AMD EPYC).", "r²SCAN+rVV10 relaxation of the film once the gas is taken out, in VASP, with the learned potential PET-MAD choosing the steps, 9 runs (113 atoms): 159 to 1,242 s each on 16 vCPUs (AMD EPYC, Intel Xeon).", "a search for the molecule's other poses with the learned potential PET-MAD and D3(BJ), 6 runs (115 atoms): 60 to 94 s each on 4 vCPUs (AMD EPYC, Intel Xeon).", "single points in r²SCAN+rVV10, then rev-vdW-DF2, then r²SCAN, then PBE0-D3(BJ), in VASP, 23 runs (2 to 115 atoms): 162 to 2,609 s each on 16 vCPUs (AMD EPYC, Intel Xeon).", "r²SCAN+rVV10 vibrations of the reacting atoms, by finite differences, in VASP, 24 runs (113 to 115 atoms): 634 to 1,937 s each on 16 vCPUs (AMD EPYC, Intel Xeon).", "r²SCAN+rVV10 single points with no spin, opposed spins and as a triplet, in VASP, 12 runs (115 atoms): 561 to 3,508 s each on 16 vCPUs (AMD EPYC, Intel Xeon).", "r²SCAN+rVV10 relaxation and vibrations of the free gas, in VASP (2 atoms): 198 s on 16 vCPUs (AMD EPYC)."]}